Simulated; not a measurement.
{"formula": "Ba2AlTiTe5", "space_group": "Cmc2_1", "property": "Bader charges", "method": {"name": "r²SCAN+rVV10, with Bader's analysis of the density", "program": "our DFT code", "known_error": "In our tests on over 100 crystals, our DFT code's and VASP's mean charges of an element differed by 0.01 e in the median, and by about 0.3 e at most, in perchlorates, where our DFT code's match a calculation with all the electrons."}, "notes": ["Sites are numbered by element in the order of the structure's list, and are given only where an element's atoms differ by 0.05 e or more.", "A Bader charge is not an oxidation state: in a salt it's usually smaller, and in an alloy it also counts how the atoms share the space.", "Our own script averages the atoms' charges, and gives any maximum of the density on a bond between two like atoms of a non-metal or metalloid to those atoms.", "The values leave out spin–orbit coupling.", "The remaining notes are on the crystal's structure and ground state.", "Without a U, the gap in r²SCAN+rVV10 of a compound with moments on an open d shell can be several times too narrow.", "r²SCAN+rVV10 can choose the wrong magnetic order, or give one to a crystal that really has none."], "caution": "The crystal's structure or ground state is in some doubt; see the notes after the results.", "structure": {"cell": {"a": 4.408, "b": 19.796, "c": 13.879}, "sites": [["Ba", "4a", 0, 0.1234, 0], ["Ba", "4a", 0, 0.1317, 0.3783], ["Al", "4a", 0, 0.4353, 0.2586], ["Ti", "4a", 0, 0.209, 0.6674], ["Te", "4a", 0, 0.0531, 0.6499], ["Te", "4a", 0, 0.2952, 0.0389], ["Te", "4a", 0, 0.3073, 0.3113], ["Te", "4a", 0, 0.3462, 0.6866], ["Te", "4a", 0, 0.5005, 0.4182]], "relaxed_in": "r²SCAN+rVV10", "starting_structure": "a calculated one from the Alexandria database"}, "values": {"mean_charges_e": {"Ba": 1.4, "Al": 1.98, "Ti": 1.46, "Te": -1.25}, "charges_of_unlike_sites_e": {"Te1": -1.3, "Te2": -1.14, "Te3": -1.3, "Te4": -1.17, "Te5": -1.34}, "mean_basin_volumes_Å3": {"Ba": 28.1, "Al": 8.5, "Ti": 12.8, "Te": 45.0}}, "ground_state": {"method": "r²SCAN+rVV10", "program": "our DFT code", "energy_above_hull_meV_per_atom": 35, "magnetic_order": "ferromagnetic", "kind_of_order_is_decided_in_this_method": false}, "notes_on_the_results": {"notes": ["The remaining notes are on the crystal's structure and ground state.", "The magnetic order is undecided, since the lowest states are too close to rank with confidence."]}, "run_times": {"this_property": ["Our DFT code, r²SCAN+rVV10 single point with Bader charges (18 atoms, 80 k-points, spin-polarised): 2.2 min on 16 vCPUs (AMD EPYC)."]}}